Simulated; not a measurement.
{"formula": "LiInP2O7", "space_group": "P2_1", "property": "surface energy and band edges", "of": {"face": "(0 1 0)", "terminations": ["half a plane of In, with O at 0.30 Å beneath it as cut", "half a plane of In, with O at 0.51 Å beneath it as cut"]}, "method": {"name": "r²SCAN on a slab, with HSE06 for the band edges that are marked so", "program": "dft", "known_error": "We haven't tested such a face's values against measurement."}, "notes": ["The cut leaves half of one plane on each side, and a face that ends in a whole plane can have very different values.", "The cut breaks 9.1 In–O (2.10 to 2.19 Å) and 3.0 Li–O (1.97 Å) bonds per nm², for the two new faces together.", "The slab's two sides differ, so its energy and stress are their means, and any pair of numbers is in the order of the terminations.", "The slab is bare and stoichiometric. A learned potential (PET-OMat) chose its cut and starting positions, from which r²SCAN relaxed it, with its middle held. A reconstruction may have been missed.", "The remaining notes are on the crystal's structure and ground state.", "The gap in r²SCAN is typically 20 to 30% too narrow, by our tests."], "caution": "Some of these results are doubtful; see the notes after them.", "values": {"mean_surface_energy_J_per_m2": 1.02, "ionisation_energy_eV": null, "electron_affinity_eV": null, "mean_tensile_surface_stress_averaged_over_directions_N_per_m": -0.6, "outer_atoms_move_out_from_slab_middle_A": [{"In": -1.64}, {"In": -1.48}]}, "structure": {"cell": {"a": 4.915, "b": 8.461, "c": 7.098, "beta": 109.65}, "sites": [["Li", "2a", 0.1883, 0, 0.1676], ["In", "2a", 0.2165, 0.3579, 0.2326], ["P", "2a", 0.2012, 0.0706, 0.5776], ["P", "2a", 0.4039, 0.6771, 0.0314], ["O", "2a", 0.0682, 0.5444, 0.3697], ["O", "2a", 0.1377, 0.1524, 0.3766], ["O", "2a", 0.2101, 0.8226, 0.9934], ["O", "2a", 0.2336, 0.5234, 0.0047], ["O", "2a", 0.3658, 0.9183, 0.5802], ["O", "2a", 0.3915, 0.1751, 0.0885], ["O", "2a", 0.4051, 0.1939, 0.7365]], "relaxed_in": "r²SCAN", "starting_structure": "a calculated one from the Materials Project", "slab": {"atoms": 132, "thickness_A": 25.4, "surface_cell": {"a": 7.1, "b": 9.83, "gamma": 70.4}}}, "ground_state": {"method": "r²SCAN", "program": "dft", "energy_above_hull_meV_per_atom": 0, "magnetic_order": "none"}, "notes_on_the_results": {"notes": ["Once relaxed, the slab seems to have an electric field inside, which tilts its levels from one face to the other. So its levels are unreliable, and aren't given as values.", "Relaxing moves Li atoms by up to 3.5 Å, so the values are of a face that has rearranged, and may no longer end as it was cut.", "The slab has a gap of at most 0.3 eV, because its faces have states of their own or charge passes between them. Moments or a larger reconstruction could widen the gap and lower the energy."]}, "run_times": {"this_property": ["The learned potential PET-OMat, first guess at the structure, which DFT may not use (22 atoms): 10 s on 4 vCPUs (AMD EPYC).", "The learned potential PET-OMat, screening and relaxations of candidate slabs, 4 runs (at most 128 atoms): from 2.9 min (1 face) to 12 min (12 faces) on 16 vCPUs, summing to 22 min.", "r²SCAN relaxation in a fixed cell, 7 runs (cell with vacuum): from 31 s (44 atoms, 8 k-points, 8 steps) to 5.8 min (132 atoms, 24 k-points, 6 steps) on 16 vCPUs (AMD EPYC), summing to 17 min.", "r²SCAN single point, 16 runs: from 11 s (44 atoms, 3×3×3 k-mesh) to 9.1 min (132 atoms, 48 k-points, cell with vacuum) on 16 vCPUs (AMD EPYC), summing to 29 min.", "r²SCAN single point, 4 runs: from 15 s (22 atoms, 54 k-points) to 30 s (44 atoms, 6 k-points, cell with vacuum) on 4 vCPUs (AMD EPYC), summing to 89 s.", "r²SCAN single point with band energies, 3 runs (cell with vacuum): from 35 s (66 atoms, 15 k-points, bands at 22 k-points) to 13 min (132 atoms, 48 k-points, bands at 17 k-points) on 16 vCPUs (AMD EPYC), summing to 15 min.", "r²SCAN single point with band energies, 2 runs (22 atoms, bands at 1 k-point): 13 s (24 k-points) and 13 s (36 k-points) on 4 vCPUs (AMD EPYC).", "HSE06 single point with band energies (22 atoms, 24 k-points, bands at 1 k-point): 22 s on 16 vCPUs (AMD EPYC).", "HSE06 single point, 3 runs (cell with vacuum): from 33 s (44 atoms, 6 k-points) to 3.8 min (88 atoms, 9 k-points) on 16 vCPUs (AMD EPYC), summing to 5.3 min.", "Together these used 24 vCPU-hours.", "These runs were for 4 cuts of its faces together."]}}